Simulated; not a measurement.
{"formula": "Ta6WRu5", "space_group": "Immm", "property": "relaxed structure and formation energy", "method": {"name": "r²SCAN", "program": "dft", "known_error": "On alloys and other crystals with few anions or none in our tests, it missed measured formation enthalpies by 0.05 eV per atom and volumes by 1.5% on average. Its competing phases and elements may have used any of our builds. Put on one zero, their energies agreed within 0.13 meV per atom in nine of ten, but about one magnetic run in fifty ended in another state."}, "notes": ["A learned potential took the relaxation's first steps, and DFT finished it. No distortion of lower symmetry was looked for, except any that an order of spins or orbitals brings, so the crystal may be unstable against one.", "The values with spin–orbit coupling rest on a further run, with no atom moved. All the others leave it out.", "The hull is built from a list of measured and predicted phases of these elements, in the same method. Most of those were relaxed by a learned potential and then loosely by DFT, which in a few left the potential's cell as it was.", "In our tests the cohesive energies of 22 transition metals missed by 0.4 eV per atom on average, and a compound carries its elements' errors in proportion.", "The states at the Fermi level are averaged over about 0.1 eV.", "A label such as Ta1 counts that element's sites, in the structure's order.", "The formation energy is relative to bcc Ta, bcc W and hcp Ru.", "Our list of phases has no other structure of this formula, so none was compared."], "structure": {"cell": {"a": 4.416, "b": 6.49, "c": 13.293}, "sites": [["Ta", "4g", 0, 0.2458, 0], ["Ta", "8l", 0, 0.2529, 0.3341], ["W", "2b", 0, 0.5, 0.5], ["Ru", "2c", 0.5, 0.5, 0], ["Ru", "4i", 0, 0, 0.1744], ["Ru", "4j", 0.5, 0, 0.3373]], "relaxed_in": "r²SCAN", "before_relaxation": {"source": "a calculated one from the Alexandria database", "space_group": "Immm", "cell": {"a": 4.431, "b": 6.548, "c": 13.385}, "sites": [["Ta", "4g", 0, 0.2458, 0], ["Ta", "8l", 0, 0.2527, 0.3343], ["W", "2b", 0, 0.5, 0.5], ["Ru", "2c", 0.5, 0.5, 0], ["Ru", "4i", 0, 0, 0.1742], ["Ru", "4j", 0.5, 0, 0.3366]]}}, "values": {"formation_energy_eV_per_atom": -0.347, "energy_above_hull_meV_per_atom": 48, "cohesive_energy_eV_per_atom": 7.61, "band_gap_eV": 0.0, "states_at_fermi_level_per_eV_per_atom": 0.81, "unenhanced_sommerfeld_coefficient_mJ_per_K2_per_mol_of_atoms": 1.92, "density_g_per_cm3": 15.47, "volume_Å3_per_atom": 15.87, "magnetic_order": "none", "formation_energy_with_spin_orbit_eV_per_atom": -0.353, "band_gap_with_spin_orbit_eV": 0.0, "states_at_fermi_level_with_spin_orbit_per_eV_per_atom": 0.82, "dimensions_of_bonding": 3, "is_polar": false, "nearest_neighbours_Å": {"Ta–Ru": 2.68, "Ta–W": 2.72}, "neighbours": {"Ta1": "6 Ru (2 at 2.72, 2 at 2.76 and 2 at 2.81 Å), 2 W at 2.72 Å and 6 Ta (4 at 3.12, 1 at 3.19 and 1 at 3.30 Å)", "Ta2": "7 Ru at 2.68 to 2.79 Å, 1 W at 2.73 Å and 6 Ta at 3.12 to 3.28 Å", "W": "8 Ta (4 at 2.72 and 4 at 2.73 Å) and 6 Ru (4 at 3.20 and 2 at 3.24 Å)", "Ru1": "8 Ta (4 at 2.75 and 4 at 2.76 Å), 4 Ru at 3.09 Å and 2 W at 3.24 Å", "Ru2": "8 Ta (2 at 2.68, 4 at 2.73 and 2 at 2.81 Å), 2 Ru at 3.09 Å and 2 W at 3.20 Å", "Ru3": "8 Ta (2 at 2.72, 4 at 2.75 and 2 at 2.79 Å) and 4 Ru at 3.09 Å"}, "lowest_mixture_of_other_formulas": [{"formula": "TaRu", "space_group": "P2/m", "share_of_atoms": 0.667, "formation_energy_eV_per_atom": -0.429, "structure_is_from": "our own calculations"}, {"formula": "Ta2WRu", "space_group": "P4/mmm", "share_of_atoms": 0.333, "formation_energy_eV_per_atom": -0.327, "structure_is_from": "OQMD"}], "energy_above_that_mixture_meV_per_atom": 48}, "notes_on_the_results": {"notes": ["No lower state came from starting with parallel or opposed spins. The first, coarse run had moments, which died in the relaxation."]}, "run_times": {"relaxation_and_ground_state": ["The learned potential PET-MAD, first guess at the structure, which DFT may not use (12 atoms): 13 s on 4 vCPUs (AMD EPYC).", "r²SCAN single point, 9 runs (12 atoms): from 9 s (160 k-points, light settings) to 31 s (160 k-points, spin-polarised, light settings) on 4 vCPUs (AMD EPYC), summing to 2.8 min.", "r²SCAN single point, 3 runs: from 13 s (12 atoms, 480 k-points) to 31 s (24 atoms, 80 k-points, spin-polarised, light settings) on 16 vCPUs (AMD EPYC), summing to 73 s.", "r²SCAN relaxation, 3 runs (12 atoms): from 21 s (480 k-points, 6 steps) to 43 s (192 k-points, spin-polarised, 10 steps) on 16 vCPUs (AMD EPYC), summing to 1.7 min.", "r²SCAN single point with band energies (12 atoms, 243 k-points, bands at 193 k-points): 11 s on 16 vCPUs (AMD EPYC).", "r²SCAN single point with density of states (12 atoms, 135 k-points, 1,080-point k-mesh for the density of states): 12 s on 16 vCPUs (AMD EPYC).", "r²SCAN+SOC single point with density of states (12 atoms, 135 k-points, 1,080-point k-mesh for the density of states): 41 s on 16 vCPUs (AMD EPYC).", "Together these used 76 vCPU-minutes."]}}